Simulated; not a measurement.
{"formula": "PmDyO2Se", "space_group": "P2_1/m", "property": "band gap", "method": {"name": "HSE06, without phonons or spin–orbit coupling", "program": "our DFT code", "known_error": "In our tests on six semiconductors with 4f electrons in the core, HSE06's gap was narrower than the measured one, mostly an edge of absorption, by 0.35 eV on average and by up to 0.6."}, "notes": ["HSE06's band edges were sought on its k-mesh, at points where the ground state's bands lie at or near their edges, and where its own levels pointed to a narrower gap. So a place that symmetry doesn't fix is usually taken from those bands, and is only rough.", "Real 4f levels can lie within the gap, and absorb light below it.", "Coordinates of k are in the reciprocal axes of the conventional cell.", "The remaining notes are on the crystal's structure and ground state.", "Pm and Dy are calculated as trivalent, with their 4f electrons held in the core, so those moments and levels are left out. Their PAW files are pslibrary's, regenerated with an added f projector that was set by agreement with VASP."], "values": {"band_gap_eV": 3.55, "gap_type": "indirect", "valence_top_at": "zone-boundary point k = (0.5, 0, −0.5)", "conduction_bottom_at": "near k = (0.49, 0.42, −0.5)", "least_direct_gap_eV": 3.77, "least_direct_gap_at": "zone-boundary point k = (0.5, 0, 0)"}, "structure": {"cell": {"a": 6.56, "b": 4.048, "c": 7.682, "beta": 107.74}, "sites": [["Pm", "2e", 0.1882, 0.25, 0.4269], ["Dy", "2e", 0.1736, 0.25, 0.9185], ["O", "2e", 0.9832, 0.25, 0.6278], ["O", "2e", 0.986, 0.25, 0.1145], ["Se", "2e", 0.5478, 0.25, 0.2549]], "relaxed_in": "r²SCAN", "starting_structure": "a calculated one from the Alexandria database"}, "ground_state": {"method": "r²SCAN", "program": "our DFT code", "energy_above_hull_meV_per_atom": 11, "band_gap_eV": 3.03, "magnetic_order_without_4f_moments": "none"}, "run_times": {"this_property": ["Our DFT code, HSE06 single point with band energies (10 atoms, 45 k-points, bands at 7 k-points): 2.6 min on 16 vCPUs (Intel Xeon)."]}}